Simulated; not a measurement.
{"formula": "ZnInGaO4", "space_group": "R3m", "property": "point defect", "of": {"defect": "Na on Zn's site"}, "method": {"name": "DD-RSH-CAM supercell at one k-point, with the atoms relaxed from where r²SCAN left them after a search in PBEsol (or, for a state with two separate holes, where PBEsol+U then moved them), and corrected for its size, with r²SCAN's changes of energy in a larger supercell of 175 atoms", "program": "VASP 6.6.1, with our DFT code for the band gap and the permittivities, and pydefect 0.10.1 for the correction", "known_error": "Four deep acceptors' levels were 0.4 to 1.2 eV deeper than measured; those tests had no larger supercell and no relaxation in the hybrid. No level for a second hole on a separate O was checked against measurement. This method failed a later check on impurities of many sorts, though it would have passed without the cases in Ge. It missed 6 of 24 measured levels, and we allowed at most a fifth. With each missed one put at a band edge, it was off by 19% of the gap on average, and a guess of mid-gap by 28%. That leaves out 82 more, which it hadn't settled or hadn't been run for. Of the 17 in hosts other than Ge it missed 3, and was off by 14%, against that guess's 25%."}, "notes": ["Charges from +1 to −1 were calculated, in a supercell of 63 atoms whose images lie 9.9 Å apart. There, at one mean-value k-point, away from Γ, VASP relaxed 14 defect structures with PBEsol, and then, with r²SCAN, the best at each charge that the defect held. A relaxation stops, often at its first step in the second functional, once it is predicted to gain under 4 meV more in the first or 8 meV in the second, and that gain is counted. One that runs out of steps may have up to 50 meV left. The size correction (after Kumagai and Oba) uses a static permittivity of 9.4 to 13.0 by axis.", "The remaining notes are on the crystal's structure and ground state.", "The gap of an oxide of Zn, Cd, In or tetravalent Sn in r²SCAN is often half the real one."], "structure": {"cell": {"a": 3.311, "c": 25.764}, "sites": [["Zn", "3a", 0, 0, 0], ["In", "3a", 0, 0, 0.2157], ["Ga", "3a", 0, 0, 0.4316], ["O", "3a", 0, 0, 0.0977], ["O", "3a", 0, 0, 0.3553], ["O", "3a", 0, 0, 0.5074], ["O", "3a", 0, 0, 0.9235]], "relaxed_in": "r²SCAN", "starting_structure": "a calculated one from the Materials Project"}, "values": {"host_band_gap_eV": 4.47, "stable_charges": [1, 0, -1], "further_charges_may_be_stable": true, "transition_levels": [{"charges": "+1/0", "above_valence_band_eV": 1.56, "below_conduction_band_eV": 2.91}, {"charges": "0/-1", "above_valence_band_eV": 1.95, "below_conduction_band_eV": 2.52}], "capture_of_a_carrier": {"charge_before": 0, "captures": "electron", "zero_phonon_line_eV": 2.52, "relaxation_energy_eV": 1.33, "mean_phonon_energy_meV": 47, "huang_rhys_factor": 28.5, "classical_barrier_to_nonradiative_capture_eV": 0.27, "emission_peak_if_radiative_eV": 1.19, "emission_width_at_300_K_eV": 0.69}}, "ground_state": {"method": "r²SCAN", "program": "our DFT code", "energy_above_hull_meV_per_atom": 22, "magnetic_order": "none"}, "notes_on_the_results": {"notes": ["VASP then relaxed the perfect cell and four of the defect's structures in DD-RSH-CAM, on the same lattice. The perfect cell's atoms moved by up to 0.02 Å, which gained 0.05 eV, and the defect's structures were given the same moves beforehand. The valence-band top is the perfect cell's highest level, moved by r²SCAN's step from its k-point to the true top. The gap of 4.47 eV is DD-RSH-CAM's by our DFT code on r²SCAN's structure, plus the 0.05 eV by which relaxing widened it at the cell's k-point. DD-RSH-CAM's share of exact exchange falls from 100% at short range to 24% at long range, which is the inverse of the crystal's electronic permittivity, and is half way between at 0.3 Å.", "With r²SCAN, VASP also relaxed the states that are stable or nearly so in a larger supercell, of 175 atoms whose images lie 12.8 Å apart, and corrected them likewise. That changed their energies by −0.07 eV at +1, −0.03 eV at 0 and −0.05 eV at −1. DD-RSH-CAM wasn't run in that cell, and its energies at those charges are given the same changes.", "At a charge of +1, DD-RSH-CAM was also run on a state with two holes on separate O atoms and parallel spins, which PBEsol and r²SCAN seldom keep. For its structure, VASP relaxed the state at a charge of 0 in PBEsol with a Hubbard U of 7 eV on O's 2p shell. It then started a second hole on each of two likely O atoms nearby, in turn, and kept the lowest result. The atoms' moves as that hole settled were added to the structure that the hybrid has at 0, and the hybrid relaxed them from there. No energy here includes the U. That state takes the same change from the larger supercell as the state at a charge of 0, and not the change at +1, which is another structure's. With its holes 3.8 Å apart, and both 2.2 Å from the defect, it lies 0.47 eV below the search's own state at a charge of +1, and so is the one that counts. The search's state has no spin, and holds both holes in an O–O bond of 1.47 Å, a peroxide. The search may have missed a peroxide on another pair of O atoms that is lower than either state. That would put the second hole's level further above the valence-band top, and could leave the charge between the two levels unstable. The separate holes were calculated on no other pair of O atoms, nor with opposed spins, so a state with two holes may lie lower than any here. Nor was a third hole started on a further O, which might add a level.", "As the Fermi level rises through the gap, the defect's charge goes from +1 to 0, then −1. (+1/0) lies 1.56 eV above the valence-band top and 2.91 eV below the conduction-band bottom. (0/−1) lies 1.95 eV above the valence-band top and 2.52 eV below the conduction-band bottom.", "Counting from the valence-band top, the study from r²SCAN's energies, in HSE06's gap of 3.0 eV, has (0/−1) at 0.87 eV. That puts (0/−1) 2.14 eV below HSE06's conduction-band bottom. That study's energy at a charge of 0 isn't plain r²SCAN's, whose self-interaction tends to spread a carrier. The trapped hole's energy is taken from its orbital, as calculated in the same structure without that carrier.", "At a charge of −1, it has 5 O at 2.16 to 2.44 Å, where Zn had 5 O at 1.99 to 2.52 Å. At a charge of 0, with one unpaired electron and 87% of the atoms' spin on one O, it has 5 O at 2.15 to 2.43 Å, where Zn had 5 O at 1.99 to 2.52 Å. At a charge of +1, with two unpaired electrons and 87% of the atoms' spin on two O, it has 5 O at 2.13 to 2.37 Å, where Zn had 5 O at 1.99 to 2.52 Å.", "The defect's own relaxation in DD-RSH-CAM gained 0.03 eV at +1, 0.68 eV at 0 and 0.01 eV at −1. With self-interaction taken out, the study in r²SCAN traps a hole 0.87 eV from the valence-band top, at a charge of 0. Methods can differ by half an eV or more on such a carrier, even on one structure.", "At a charge of 0 the defect can capture an electron from the conduction-band bottom, which frees 2.52 eV. The atoms then move, by 2.9 amu^½ Å in mass-weighted distance, and give 1.33 eV to phonons, so the emission peaks at 1.19 eV. Of that relaxation, 0.29 eV is the correction for the cell's size, mostly for the ions' polarisation beyond it. The motion and its forces are only those within the cell. By the forces that set off that motion, the phonons' mean energy is 47 meV, and so the Huang–Rhys factor is 29. That makes the band 0.59 eV wide at half its height in the cold, and 0.69 eV at 300 K. The two states' parabolas cross 0.27 eV up, which is the classical barrier to capture without light. Any error in DD-RSH-CAM's gap passes into these energies. Stiff modes rule the phonons' mean energy, so the Huang–Rhys factor is a lower bound. This hybrid's light wasn't checked against measurement.", "Except in the state with two separate holes, each charge's spin was chosen at a k-point that splits degenerate levels, and in PBEsol unless another came close there, so a higher one may be the true one. Only the nearest neighbours are listed, so longer bonds may be left out.", "In the study in r²SCAN, the defect traps its first hole 0.62 eV more deeply than the perfect crystal does, and in the hybrid it binds its second 0.39 eV less deeply than its first. So the last hole at a charge of +1 may be bound hardly more deeply, if at all, than one that traps itself in the perfect crystal: it may belong or pass to the host, and that charge may not be stable. In our tests on nine oxides of Zn, Cd or main-group metals, DD-RSH-CAM's gap was always wider than the measured one, by 0.7 eV on average. So this gap may be too wide, and levels may lie nearer one edge or both than is given.", "The functionals r²SCAN, HSE06 and DD-RSH-CAM agree that this defect can turn negative (an acceptor level), but not on whether it can also turn positive (a donor level): in r²SCAN it is stable at a charge of 0 and −1; in HSE06 and DD-RSH-CAM at +1, 0 and −1. A level counts here however deep it is, and needn't dope the crystal. Further charges may be stable in each. Of the levels that can be compared, (+1/0) differs most: HSE06 and DD-RSH-CAM put it 8% and 35% of the way up their gaps, and differ by 27% of the gap. These results aren't independent: each hybrid starts from r²SCAN's structures and spins (except for a state with two separate holes) and tries no other charge, and r²SCAN takes HSE06's band edges. Only DD-RSH-CAM was run on such a state, so a difference on the second hole may not be the functionals' own."]}, "run_times": {"this_property": ["Our DFT code, r²SCAN DFPT permittivity and Born charges with their ground state (7 atoms, 256 k-points, further k-points of its own for the field's response): 12 s on 16 vCPUs (AMD EPYC).", "Our DFT code, RPA@r²SCAN dielectric matrix at one q-point with its ground state (7 atoms, 16 k-points, 732 empty bands, 150 eV screening cutoff): 9 s on 4 vCPUs (AMD EPYC).", "Our DFT code, DD-RSH-CAM single point (7 atoms, 121 k-points): 15 s on 16 vCPUs (AMD EPYC).", "Our DFT code, DD-RSH-CAM's screened stand-in single point with band energies (7 atoms, 121 k-points, bands at 3 k-points): 36 s on 16 vCPUs (AMD EPYC).", "Our DFT code, r²SCAN single point (7 atoms, 121 k-points): 4 s on 4 vCPUs (AMD EPYC).", "Our DFT code, HSE06 single point with band energies (7 atoms, 121 k-points, bands at 3 k-points): 31 s on 16 vCPUs (AMD EPYC).", "Our DFT code, r²SCAN single point with band energies (7 atoms, 432 k-points, bands at 4 k-points): 5 s on 4 vCPUs (AMD EPYC).", "Our DFT code, r²SCAN DFPT Γ-point phonons, permittivity and Born charges with their ground state (7 atoms, 256 k-points, further k-points of its own for the field's response): 15 s on 16 vCPUs (AMD EPYC).", "pydefect, finite-size charge corrections, 30 runs: 2 to 4 s each on 4 vCPUs, summing to 70 s.", "Its runs, timed or not, include those on the perfect crystal, and the semilocal search for the defect's structures."]}}